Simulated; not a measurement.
{"formula": "Na4Pt3TiO8", "space_group": "C2/m", "property": "point defect", "of": {"defect": "Pt vacancy", "site": ["Pt", "4e", 0.25, 0.25, 0]}, "method": {"name": "r²SCAN supercell at one k-point, searched from several starting structures in PBEsol, corrected for its size, and set against HSE06's band edges", "program": "VASP 6.6.1, with our DFT code for the band edges and the permittivity, and pydefect 0.10.1 for the correction"}, "notes": ["Two or more of the vacancy's holes can bond the anions around it in many ways, and the search began from few of those. In our tests on cations' vacancies a wider one lowered some states by over 1 eV, and changed the stable charges of 25 of 38, mostly by adding a positive one low in the gap. So at the charges that hold that many holes the energy may be too high, and a stable charge or a level may be missing or wrong."], "caution": "Some of these results are doubtful; see the notes after them.", "values": {"host_band_gap_eV": 2.17, "stable_charges": [0, -1, -2], "further_charges_may_be_stable": true, "transition_levels": [{"charges": "0/-1", "above_valence_band_eV": null, "below_conduction_band_eV": null}, {"charges": "-1/-2", "above_valence_band_eV": 1.11, "below_conduction_band_eV": 1.05}], "formation_energy_with_fermi_level_at_valence_band_top_eV": {"0": null, "-1": 1.31, "-2": 2.43}, "formation_energy_with_fermi_level_in_mid_gap_eV": 0.23, "growth_for_these_energies": {"favours_the_defect": "most", "chemical_potentials_from_elements_at_0_K_eV": {"Pt": -0.12}, "in_equilibrium_with": ["the phases into which the crystal would decompose, in its place", "solid NaPt₃O₄ from the Materials Project", "solid Na₂PtO₃ from the Materials Project", "solid Na₂TiO₃ from Alexandria", "solid Na₈Ti₅O₁₄ from the Materials Project"]}, "opposite_growth": {"chemical_potentials_from_elements_at_0_K_eV": {"Pt": 0.0}, "in_equilibrium_with": ["the phases into which the crystal would decompose, in its place", "elemental Pt"], "adds_to_formation_energy_eV": 0.12}, "unpaired_electrons": {"-1": 1, "-2": 0}}, "structure": {"cell": {"a": 11.899, "b": 5.984, "c": 6.011, "beta": 114.91}, "sites": [["Na", "2a", 0, 0, 0], ["Na", "2b", 0, 0.5, 0], ["Na", "4f", 0.25, 0.25, 0.5], ["Pt", "2c", 0, 0, 0.5], ["Pt", "4e", 0.25, 0.25, 0], ["Ti", "2d", 0, 0.5, 0.5], ["O", "4i", 0.1839, 0, 0.7488], ["O", "4i", 0.3163, 0, 0.2503], ["O", "8j", 0.0395, 0.2603, 0.3245]], "relaxed_in": "r²SCAN", "starting_structure": "a calculated one from the Alexandria database"}, "ground_state": {"method": "r²SCAN", "program": "our DFT code", "energy_above_hull_meV_per_atom": 88, "magnetic_order": "none"}, "notes_on_the_results": {"notes": ["Charges from +2 to −2 were calculated, in a supercell of 80 atoms whose images lie 10.5 Å apart. There, at one mean-value k-point, away from Γ, VASP relaxed 16 defect structures with PBEsol, and then, with r²SCAN, the best at each charge that the defect held. A relaxation stops, often at its first step in the second functional, once it is predicted to gain under 4 meV more in the first or 8 meV in the second, and that gain is counted. One that runs out of steps may have up to 50 meV left. The size correction (after Kumagai and Oba) uses a static permittivity of 10 to 25 by axis. Of two sites it is on the one that is lowest at a charge of 0, by 2.59 eV in PBEsol. Its other charges were started only there, and on another site its levels may differ.", "Aligned by the mean electrostatic potential, HSE06's valence-band top lies 0.77 eV below r²SCAN's, and its conduction-band bottom 0.41 eV above r²SCAN's, whose gap is 0.99 eV with the supercell's settings. These values leave out spin–orbit coupling, which narrows the ground state's gap by 0.02 eV. Unless it is said below, a deep level stays put while those edges move, so its depth changes by that edge's shift.", "The level (0/−1) isn't given: a further hole may well be held like the one before it, but this method can't show how deeply. It isn't known whether the defect can turn positive.", "At a charge of −1, with one unpaired electron and 68% of the atoms' spin on two Pt and two O, its 4 nearest O (at first 2.03 Å away) move about 0.1 Å outwards. At a charge of −2, its 4 nearest O (at first 2.03 Å away) move about 0.1 Å outwards.", "These energies put the crystal 88 meV per atom above its competing phases of other formulas, so it is taken as level with them, which narrows the chemical potentials' range or fixes them.", "The following capture's numbers are only for information, and aren't settled, since its level may in truth be shallow. At a charge of −2 the defect can capture a hole from the valence-band top, which frees 1.12 eV. The atoms then move, by 1.5 amu^½ Å in mass-weighted distance, and give 0.30 eV to phonons, so the emission peaks at 0.81 eV. Of that relaxation, 0.20 eV is the correction for the cell's size, mostly for the ions' polarisation beyond it. The motion and its forces are only those within the cell. By the forces that set off that motion, the phonons' mean energy is 46 meV, and so the Huang–Rhys factor is 6.6. That makes the band 0.28 eV wide at half its height in the cold, and 0.33 eV at 300 K. The two states' parabolas cross 0.55 eV up, which is the classical barrier to capture without light. Any error in HSE06's gap passes into these energies.", "These further numbers aren't settled. By r²SCAN's own states, at 0, −1 and −2, (0/−1) lies 0.95 eV inside the valence band. A carrier in a wide orbital is counted from its band edge there, and moves with it from r²SCAN to HSE06. The energy of so spread a hole depends on the cell. At its one k-point, the perfect crystal's highest filled level lies 0.11 eV below the valence-band top.", "These numbers aren't settled, and are only for information. With the Fermi level at the valence-band top, the formation energy came out at 1.24 eV or less at a charge of 0. A bound isn't a run's energy, but that of the next charge with a weakly bound carrier added.", "O₂ is taken as no richer than at 1000 K and 1 bar, and all else is at 0 K. With the Fermi level less than 0.95 eV below the conduction-band bottom its energy is below zero, so it would form until it had pushed the Fermi level back. No growth is in equilibrium with so unstable a crystal. Its own atoms' chemical potentials are on average 0.09 eV higher than those that are used, and one element's may be many times that, which would shift the formation energies, but not the levels.", "The depth of the level (−1/−2) is nearly all the valence-band top's move to HSE06's and the size correction, so it may in truth be shallow.", "The remaining notes are on the crystal's structure and ground state.", "In our tests on compounds of Rh, Ir, Pd, Pt or Au with oxygen or a halogen, so narrow a gap in r²SCAN was typically 45 to 65% narrower than HSE06's, which may itself be too wide."], "on_the_method": {"known_error": "This sort of defect wasn't checked systematically, but donors' levels deeper than 0.1 eV were 0.4 eV from measured ones on average, and anion vacancies' 0.6 eV; formation energies were 0.5 eV off for Schottky and Frenkel pairs, nearly all in halides, and a like calculation of neutral oxygen vacancies was 0.8 eV off."}}, "run_times": {"this_property": ["Our DFT code, r²SCAN single point (16 atoms, 48 k-points): 20 s on 4 vCPUs (Intel Xeon).", "Our DFT code, HSE06 single point with band energies (16 atoms, 100 k-points, bands at 1 k-point): 60 s on 16 vCPUs (AMD EPYC).", "Our DFT code, r²SCAN single point with band energies (16 atoms, 5×5×5 k-mesh, bands at 4 k-points): 26 s on 4 vCPUs (Intel Xeon).", "Our DFT code, r²SCAN DFPT Γ-point phonons, permittivity and Born charges with their ground state (16 atoms, 120 k-points, further k-points of its own for the field's response): 77 s on 16 vCPUs (AMD EPYC).", "pydefect, finite-size charge corrections, 15 runs: 1 to 3 s each on 4 vCPUs, summing to 29 s.", "Its runs, timed or not, include those on the perfect crystal, and any on an element, but not those behind its hull of competing phases."]}}